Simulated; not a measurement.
{"formula": "NaZnF3", "space_group": "Pnma", "property": "dielectric response", "method": {"name": "r²SCAN perturbation theory, at 0 K", "program": "dft", "known_error": "In our tests against measurements, in r²SCAN, electronic permittivities of main-group and closed-shell compounds were typically 4% too high (65 crystals), and static ones under 20 were 4% off (85, mostly measured at room temperature)."}, "notes": ["The indices and the reflectance, at normal incidence, hold well below the gap and above the vibrations, and the polarisability is by Clausius and Mossotti's relation. A single permittivity is a mean over directions, and the single index and the reflectance follow from the mean electronic permittivity. The principal indices are listed lowest first, and the birefringence is their spread.", "Tensors have x along a and y in the plane of a and b, and a Born tensor is that of the atom at its site's listed position, with a row for each direction of the field. An element's sites are numbered in the structure's order.", "The listed frequencies are harmonic, at Γ and transverse, with each degenerate set given once. Stability away from Γ wasn't calculated.", "The remaining notes are on the crystal's structure and ground state.", "The gap of a halide in r²SCAN is typically 25 to 35% too narrow, by our tests."], "structure": {"cell": {"a": 5.584, "b": 7.719, "c": 5.364}, "sites": [["Na", "4c", 0.0613, 0.25, 0.4821], ["Zn", "4a", 0, 0, 0], ["F", "4c", 0.4606, 0.25, 0.6087], ["F", "8d", 0.1997, 0.5568, 0.6954]], "relaxed_in": "r²SCAN", "starting_structure": "a measured one from the Crystallography Open Database"}, "values": {"static_permittivity": 9.11, "electronic_permittivity": 2.19, "ionic_permittivity": 6.92, "refractive_index": 1.48, "principal_refractive_indices": [1.479, 1.48, 1.481], "birefringence": 0.002, "reflectance_below_the_gap": 0.037, "electronic_polarisability_Å3_per_formula_unit": 3.92, "static_permittivity_tensor": [[7.23, 0, 0], [0, 13.0, 0], [0, 0, 7.11]], "electronic_permittivity_tensor": [[2.19, 0, 0], [0, 2.19, 0], [0, 0, 2.19]], "born_charges_e": [{"site": "Na", "mean": 1.08, "tensor": [[1.07, 0, 0.03], [0, 1.08, 0], [0.01, 0, 1.07]]}, {"site": "Zn", "mean": 2.25, "tensor": [[2.26, -0.02, -0.08], [-0.05, 2.24, -0.1], [0.08, 0.12, 2.23]]}, {"site": "F1", "mean": -1.1, "tensor": [[-0.83, 0, -0.02], [0, -1.59, 0], [0.02, 0, -0.9]]}, {"site": "F2", "mean": -1.11, "tensor": [[-1.25, 0.02, 0.36], [0.03, -0.87, 0], [0.36, 0, -1.2]]}], "infrared_active_frequencies_cm-1": [75, 118, 126, 128, 154, 162, 173, 182, 184, 192, 206, 214, 235, 236, 259, 269, 278, 281, 300, 307, 348, 399, 411, 414, 425], "permittivity_that_each_adds": [1.83, 0.33, 0.02, 0.67, 0.59, 0.23, 0.02, 0.46, 0.22, 0.0, 0.13, 0.12, 0.85, 0.0, 0.0, 0.33, 0.01, 0.53, 0.0, 0.0, 0.03, 0.04, 0.2, 0.14, 0.14], "other_optical_frequencies_cm-1": [72, 104, 116, 121, 128, 140, 140, 147, 149, 159, 170, 187, 204, 206, 209, 215, 228, 237, 261, 271, 275, 280, 283, 284, 290, 304, 308, 398, 415, 450, 483, 509], "highest_polar_longitudinal_frequency_cm-1": 503}, "measured": ["Measured: refractive index 1.44 (powder, at 589 nm, grain immersion in white light)."], "ground_state": {"method": "r²SCAN", "program": "dft", "energy_above_hull_meV_per_atom": 0, "magnetic_order": "none"}, "notes_on_the_results": {"notes": ["Of the 6.92 that the ions add to the mean permittivity, 1.83 comes from the vibration at 75 cm⁻¹ (kinetic energy 55% F, 34% Zn and 11% Na), 0.85 from that at 235 cm⁻¹ (50% F, 29% Zn and 21% Na) and 0.67 from that at 128 cm⁻¹ (47% Zn, 35% Na and 17% F). The polar vibrations' mean frequency, weighted by what each adds and taken over inverse squares, is 120 cm⁻¹.", "The lowest optical vibration's kinetic energy is 47% F, 38% Zn and 15% Na, and the highest one's 100% F.", "The structure's symmetry forbids piezoelectricity."]}, "run_times": {"this_property": ["r²SCAN DFPT Γ-point phonons, permittivity and Born charges with their ground state (20 atoms, 36 k-points, further k-points of its own for the field's response): 30 s on 16 vCPUs (AMD EPYC)."]}}